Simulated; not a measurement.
{"formula": "MoFeGaC", "space_group": "P-3m1", "property": "altermagnetism and spin splitting", "method": {"name": "r²SCAN", "program": "dft", "known_error": "Its classing of a given order agreed with a second analysis for all 137 antiferromagnets in our tests, so it is as sure as the calculated order and structure."}, "notes": ["The remaining notes are on the crystal's structure and ground state.", "r²SCAN puts the magnetic metals Cr, Fe and Co too low in energy beside many of their compounds, so one that has been made can seem unstable, most of all where that element is among its competing phases.", "A non-collinear magnetic order, of which none was calculated, may be lower.", "r²SCAN can give a metal moments that are too large, or that the real one lacks, and can choose the wrong order."], "caution": "The crystal's structure or ground state is in some doubt; see the notes after the results.", "values": {"is_altermagnet": false, "largest_spin_moment_within_a_sphere_μB": 1.83}, "structure": {"cell": {"a": 2.962, "c": 12.594}, "sites": [["Mo", "2d", "1/3", "2/3", 0.0978], ["Fe", "2d", "1/3", "2/3", 0.4232], ["Ga", "2d", "1/3", "2/3", 0.7324], ["C", "1a", 0, 0, 0], ["C", "1b", 0, 0, 0.5]], "relaxed_in": "r²SCAN", "starting_structure": "a calculated one from the Open Quantum Materials Database"}, "ground_state": {"method": "r²SCAN", "program": "dft", "energy_above_hull_meV_per_atom": 165, "magnetic_order": "antiferromagnetic"}, "notes_on_the_results": {"notes": ["In the calculated order, spins are opposed in 1/6 of the Fe–Fe pairs at 2.58 Å and in 1/3 at 2.96 Å. The real crystal's pattern can be another.", "It isn't an altermagnet, since a translation takes one spin's atoms to the other's, which makes the two spins' bands the same at every k-point. None of the orders that were searched is one.", "The remaining notes are on the crystal's structure and ground state.", "In its magnetic order, a distortion strains the crystal by up to 0.2% and shifts atoms by up to 0.02 Å, which is averaged out in the structure that is given."]}}